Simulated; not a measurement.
{"formula": "YSbS3", "space_group": "P2_1/m", "property": "self-trapping of a carrier as a small polaron", "of": {"carrier": "electron"}, "method": {"name": "r²SCAN+rVV10 supercell at one k-point, searched from several distortions in PBEsol, with the carrier's self-interaction avoided by taking its energy from an orbital of the distorted, neutral cell and its forces from a run with a twentieth of it", "program": "VASP 6.6.1, with our DFT code for the permittivities", "known_error": "In 34 cases in oxides and halides, of which only three were free holes, it agreed with measurement on whether a carrier traps itself."}, "notes": ["A starting distortion around a single atom was calculated for Sb and Y, and for no other element.", "Only a few of the crystal's bonds and sites were distorted, so a trap elsewhere isn't ruled out.", "The values leave out spin–orbit coupling.", "The remaining notes are on the crystal's structure and ground state.", "Without spin–orbit coupling, a narrow gap in r²SCAN+rVV10 of a compound of Sb, Te, Hg or Tl can be too wide as well as too narrow."], "caution": "The crystal's structure or ground state is in some doubt; see the notes after the results.", "values": {"trapping_energy_eV": 0.0}, "structure": {"cell": {"a": 7.529, "b": 3.992, "c": 7.664, "beta": 94.54}, "sites": [["Y", "2e", 0.0853, 0.25, 0.241], ["Sb", "2e", 0.4096, 0.25, 0.8234], ["S", "2e", 0.1298, 0.25, 0.6258], ["S", "2e", 0.462, 0.25, 0.3345], ["S", "2e", 0.8115, 0.25, 0.9727]], "relaxed_in": "r²SCAN+rVV10", "starting_structure": "a calculated one from the Alexandria database"}, "ground_state": {"method": "r²SCAN+rVV10", "program": "our DFT code", "energy_above_hull_meV_per_atom": 32, "magnetic_order": "none"}, "notes_on_the_results": {"notes": ["The supercell has 50 atoms, and its images lie 11.0 Å apart. In that cell, at one mean-value k-point, away from Γ, VASP relaxed four starting distortions with PBEsol, in which none bound the electron, and then the likeliest of them with r²SCAN+rVV10. In r²SCAN+rVV10, at that k-point, the undistorted cell's lowest empty orbital is 54% on Sb, 28% on S and 18% on Y, counting only what lies within spheres about the atoms, which would miss much of it if it is s-like.", "No self-trapped electron was found. From the likeliest starting structure it spread too far to count as localised in both functionals, even when the forces that it exerts on the atoms were artificially increased. So the trapping energy is given as 0. A large polaron, wider than the cell, isn't ruled out.", "The remaining notes are on the crystal's structure and ground state.", "The crystal's relaxation moved far from the starting structure.", "The crystal's strongest bonds, judged by their lengths, formed layers before its relaxation, and now form a three-dimensional network."]}, "run_times": {"this_property": ["Our DFT code, r²SCAN single point, 2 runs (10 atoms): 9 s (40 k-points) and 15 s (168 k-points) on 4 vCPUs (AMD EPYC).", "Our DFT code, r²SCAN single point with band energies (10 atoms, 40 k-points, bands at 93 k-points): 6 s on 16 vCPUs (AMD EPYC).", "Our DFT code, r²SCAN single point with band energies (10 atoms, 40 k-points, bands at 11 k-points): 7 s on 4 vCPUs (AMD EPYC).", "Our DFT code, r²SCAN DFPT Γ-point phonons, permittivity and Born charges with their ground state (10 atoms, 90 k-points, further k-points of its own for the field's response): 66 s on 16 vCPUs (Intel Xeon)."]}}